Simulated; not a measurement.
{"material": "amorphous Ti₆₀Zr₂₈Mg₁₂ oxide", "nominal_atomic_percent": {"Mg": 4.17, "O": 65.28, "Ti": 20.83, "Zr": 9.72}, "how_its_cells_were_made": "The learned potential PET-MAD-S 1.6 cooled 6 melts of about 101 atoms (starting temperature 3300 to 4000 K) at 73 to 89 K/ps, with its pressure corrected to DFT's, to 45% of their starting temperature, and then to 300 K in a few ps. VASP, in r²SCAN+rVV10 without spin, then relaxed each glass's atoms and volume at 0 K. Springs kept the hot anions from pairing. So fast a quench leaves more disorder than a real glass has, and the composition may really crystallise or unmix.", "cell": "Number 5 of 6. One cell's values scatter about the glass's.", "atoms_in_the_cell": {"Mg": 4, "O": 66, "Ti": 21, "Zr": 10}, "structure": {"method": "A learned potential's quench, last relaxed in r²SCAN+rVV10 by our DFT code.", "cubic_cell_side_angstrom": 10.586, "positions_angstrom": {"Mg": [[8.2, 8.53, 1.01], [10.08, 2.08, 7.34], [4.19, 10.18, 4.32], [4.03, 6.88, 5.53]], "O": [[4.83, 1.35, 3.17], [2.81, 2.98, 2.13], [5.48, 0.81, 5.62], [8.19, 5.14, 5.48], [10.07, 8.17, 1.39], [7.33, 9.95, 6.91], [2.41, 5.83, 4.56], [9.29, 10.06, 3.26], [9.83, 5.05, 10.48], [6.91, 7.35, 2.26], [5.76, 3.5, 4.38], [0.19, 1.64, 9.23], [0.72, 1.55, 3.55], [2.79, 2.86, 4.94], [2.27, 5.73, 1.02], [0.4, 0.35, 1.28], [1.12, 9.15, 8.18], [1.48, 2.63, 7.04], [8.09, 1.14, 4.95], [4.44, 5.31, 2.87], [9.81, 5.47, 2.43], [7.18, 1.58, 2.57], [7.64, 10.44, 0.61], [1.24, 5.35, 7.12], [10.17, 6.54, 5.05], [8.27, 1.54, 8.09], [1.49, 7.44, 2.89], [2.67, 0.13, 5.63], [5.14, 8.65, 5.79], [2.44, 1.32, 0.15], [6.67, 2.96, 6.75], [10.5, 0.75, 6.02], [4.61, 10.09, 0.12], [4.72, 4.56, 0.51], [2.11, 8.81, 0.27], [9.79, 9.9, 9.57], [8.82, 3.4, 3.36], [2.41, 7.95, 6.11], [6.7, 5.06, 7.99], [8.44, 7.89, 9.73], [5.88, 7.9, 9.26], [5.9, 6.27, 4.96], [1.46, 4.15, 9.47], [0.5, 6.95, 9.43], [0.41, 3.91, 5.0], [7.21, 5.76, 0.04], [6.71, 4.41, 2.1], [5.17, 1.94, 0.64], [4.13, 7.86, 3.69], [7.91, 8.16, 4.79], [9.48, 3.88, 7.91], [2.67, 0.57, 8.5], [7.7, 3.05, 10.04], [4.15, 4.89, 6.32], [3.68, 2.99, 9.19], [3.52, 6.29, 9.2], [2.6, 10.41, 2.76], [9.57, 8.51, 6.81], [4.49, 7.24, 1.14], [9.41, 2.31, 1.08], [5.52, 0.73, 8.46], [3.99, 8.96, 8.08], [0.48, 9.06, 4.62], [7.0, 7.39, 7.14], [5.94, 9.64, 3.29], [9.16, 6.4, 7.92]], "Ti": [[6.38, 1.77, 4.32], [5.94, 5.89, 1.33], [1.19, 7.36, 4.84], [6.6, 1.08, 7.09], [5.89, 4.67, 5.89], [9.63, 4.76, 4.26], [9.94, 8.21, 8.61], [4.26, 1.2, 9.81], [6.26, 7.9, 3.91], [3.21, 4.83, 10.1], [3.32, 6.66, 2.58], [7.25, 6.71, 8.96], [1.91, 2.45, 8.81], [0.1, 5.26, 8.52], [1.99, 1.36, 2.03], [5.89, 8.84, 7.39], [2.54, 9.54, 7.13], [7.72, 3.56, 8.28], [2.2, 4.4, 5.75], [1.55, 1.56, 5.3], [8.54, 6.86, 6.1]], "Zr": [[0.36, 6.4, 0.96], [9.11, 9.92, 5.37], [8.83, 1.13, 10.06], [0.63, 9.34, 2.59], [5.88, 0.22, 1.62], [9.25, 1.47, 2.92], [8.54, 4.17, 1.2], [3.86, 8.16, 10.05], [1.21, 10.36, 9.91], [4.75, 3.32, 2.33]]}}, "density": {"method": "The volume that VASP's r²SCAN+rVV10 gave after the learned potential's quench.", "known_error": "It was 4% from the measured density (root mean square) in 45 oxide glasses and dense films.", "g_per_cm3": 4.3}, "thermal_conductivity": {"method": "Calculated by the harmonic theory of Allen and Feldman, in r²SCAN+rVV10 without spin, by our plane-wave PAW DFT code. That relaxed the cell's atoms again at its volume, to 0.003 eV/Å, and found its force constants by perturbation theory, at 500 eV and Γ. They were interpolated to 4×4×4 wavevectors, with the long-ranged forces of the Born charges. A mode's diffusivity sums its couplings to the others by the heat flux, and we gave that sum's delta function a Gaussian's standard deviation of 1.2 meV, which is four spacings of the lower half of the modes. The modes have Bose–Einstein statistics, and the structure is frozen at every temperature. Anharmonicity, the long free paths of sound waves, any electrons' heat and a film's interfaces are left out.", "known_error": "It usually reads low, and it failed its check on films. For about 55 bulk oxide glasses at room temperature, it gave a median 0.8 of the measured value, and 0.65 to 1.1 for eight in ten. About a quarter of those were measured as diffusivities, which we multiplied by our own heat capacities. For 19 oxide and nitride films the median was 0.8 too, but that range was 0.5 to 1.6, and it predicted the changes between one laboratory's films no better than assuming none. In–Zn and In–Ga–Zn oxides read 0.45 to 0.75, and no oxide of Hf or Zr could be checked. Other temperatures are nearly unchecked, and the cold values can be much lower still, as Si₃N₄'s was at 100 K.", "at_300_k_w_per_m_k": 1.1, "along_x_y_and_z_at_300_k_w_per_m_k": [1.07, 1.16, 1.07], "by_temperature_w_per_m_k": {"100 K": 0.492, "150 K": 0.727, "200 K": 0.896, "250 K": 1.02, "300 K": 1.1, "400 K": 1.2, "500 K": 1.26, "600 K": 1.3}}, "dielectric_response": {"method": "Perturbation theory in r²SCAN+rVV10 by our DFT code, on a shifted 2×2×2 mesh, with the ions' part from the harmonic modes at Γ. One soft mode can dominate that part in a cell.", "known_error": "These weren't themselves checked against measurements. In 356 oxide cells both constants were a median 2% above those of a method in VASP, whose static constant erred by about 25% against measured oxides. That one was 1.6 to 1.8 times too high for five of nine films with much La or Zr, and only 0.4 to 0.6 of the four highest measured constants, those of Nb₂O₅, SrTa₂O₆, LaLuO₃ and a bismuth borate.", "electronic_dielectric_constant": 5.01, "static_dielectric_constant": 26.2, "mean_born_charges_e": {"Mg": 2.27, "O": -2.58, "Ti": 5.12, "Zr": 5.4}}, "run_times": ["r²SCAN+rVV10 relaxation, perturbation theory with a field and Allen–Feldman sums in our DFT code (101 atoms): 611 s on 16 vCPUs (AMD EPYC)."]}